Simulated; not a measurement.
{"title": "A matched pair for the selective deposition of Mo: MoCl₅, with SiMe₃(NMe₂) as the inhibitor, on NiSi(010) and on SiO₂", "precursor": "MoCl₅ [molybdenum pentachloride]", "inhibitor": "SiMe₃(NMe₂) [(dimethylamino)trimethylsilane]", "co-reactant": "H₂ [hydrogen]", "series": ["Selective deposition: MoCl₅ [molybdenum pentachloride], after SiMe₃(NMe₂) [(dimethylamino)trimethylsilane], on two surfaces. The first is each member in turn, and the second is amorphous SiO₂ with 4.1 OH per nm²"], "method": "Plane-wave PAW DFT, on periodic slabs. Learned potentials quenched any glass and proposed the poses and paths, and r²SCAN+rVV10 refined the lowest, so it gives the structures, bond lengths and charges. The other functionals' energies are single points on those structures, with hybrids only where the slab has a gap. A lower pose or path may exist, and only a few sorts of first reaction were searched. On a layer those were up to three sorts at what is left of the surface, and one attack on the inhibitor.", "known_errors": "Such calculations failed our test of whether they predict a measured selectivity. A kinetic rule, which we fixed beforehand, turned their energies into a call of growth on one surface, on the other, or with no selectivity. It was right for 22 of 50 published cases (44%), where always saying “no selectivity” is right for 25. Of the 25 selective cases it got 6 and had 3 backwards, and it called 9 of the other 25 selective. Where all the functionals agreed it was right for 19 of 38. On 24 further cases it got 11, as does that same guess. This tests the slabs, the energies and that rule together, and says nothing of any one energy's accuracy. The simpler comparisons of rates that are given here weren't tested themselves, and neither they nor the methods' agreement should be read as a forecast of whether or where a film grows. Each surface is one small, ideal patch, which is taken to stay as it is. A rate is that of the most reactive site that was found, however scarce, so a face with few such sites can seem as reactive as one with many. Steps, grain boundaries, dirt, later reactions, the precursor's decomposition in the gas and the growth of nuclei are left out, so a ratio of first steps' rates isn't a film's selectivity. This method's transition states missed our check against measurements: r²SCAN+rVV10 put 18 of 19, mostly of small molecules on silicon and metals, lower against the gas than experiments do, and was off by 0.38 eV on average (76% of their mean size, or 3.7 decades in a rate at 250 °C), and rev-vdW-DF2 by 0.30 eV (59%). A second check judged r²SCAN+rVV10's mean errors by pass marks that we fixed beforehand. Its measurements are mostly of small molecules, and its desorptions mostly of weakly bound ones, near 200 K. The 55 free-energy barriers to desorption from metals were 22% off, mostly too high, which passes, but is no better than guessing one value for all (rev-vdW-DF2 was 30% off, mostly too low, and misses). Without Au and Ag r²SCAN+rVV10's error is 32%, which would miss. The 31 on bare oxides and graphite were 18% off, which passes (rev-vdW-DF2 was 29% off, and misses). The 20 prefactors of desorption were 1.5 decades off, mostly too high, which only just passes, but is no better than guessing one value for all. The 16 free-energy barriers to a first reaction on metals were 26% off, mostly too low, which misses (rev-vdW-DF2 was 26% off, mostly too low, and misses). The 14 free-energy barriers to a layer's decomposition on metals were 51% off, mostly too high, which misses, and is no better than guessing one value for all (rev-vdW-DF2 was 50% off, and misses). The worst was four times too high, in a perfect layer that left its fragments no free site, and 3 more layers gave no value. The 10 chances that a precursor reacts at a collision were 4.2 decades off, too high in 8, which misses, and is no better than guessing one value for all (rev-vdW-DF2 was 4.0 decades off, too high in 8, and misses). About half of those references are our estimates from the dose that saturates a face, whereas the calculation is for its best site. The 12 chances that H₂ or CH₄ reacts at a collision with a metal were 1.6 decades off, too high in 12, which passes (rev-vdW-DF2 was 1.0 decades off, too high in 10, and passes). The 43 full layers' densities were 27% off, which misses. On metals the outcome was right for 42 of 43 molecules that react on heating, and 18 of 27 that leave whole, which misses. Another 5 of its slowest cases hadn't ended. No rate was checked for a precursor of Mo, Ru or Hf, on a native oxide, or for any precursor on a layer. The NiSi(010) slab isn't in its lowest form. The values here count from the slab as it was prepared, unless they say otherwise. We didn't test whether a state has taken a lower form. The SiO₂ slab isn't in its lowest form. The values here count from the slab as it was prepared, unless they say otherwise.", "definitions": "Energies are electronic ones, in eV, with no zero-point term. A binding energy, a top and a reaction energy count from the surface and the molecule apart, and are negative where they lie lower. A reaction's top is its highest saddle, or what stands in for one, and its products may lie higher still. Its barrier is that top above the whole molecule's bound state, as it's given. No barrier was searched between that state and the gas or a path's start, so the desorption barrier is taken as the binding's size. A reaction's values are those of the site where its path was followed, and its product may lie lower at another. A table of the fastest reaction's rates takes each method's own fastest at each temperature. But on a layer each reaction's way in from the gas was followed too, and gives the top where it's the harder step. A layer's loss counts from the intact layer, with any co-reactant apart. It's that of one of the better-held molecules, so a weaker one may go sooner, and the last ones later. A method that has no value for it is given r²SCAN+rVV10's in the fates. Those and the uptakes are a freshly dosed layer's, before any co-reactant. A star marks what is bound to the surface, and ·H a molecule or ligand that has taken up a hydrogen.", "rates": {"about": "Rates are by transition-state theory, from each named method's energies on r²SCAN+rVV10's structures, with a value for each temperature. The spread is the range of the methods' logarithms. rev-vdW-DF2 and optB88-vdW are close kin, so their agreement shows little. Gases are ideal, with their translation, rigid rotation, symmetry number and spin. Calculated vibrations are r²SCAN+rVV10's harmonic ones, of the whole molecule and of the surface's light atoms that it engages. A small imaginary one counts as real, and any under 50 cm⁻¹ is raised to that. Vibrations from the clean face are r²SCAN+rVV10's harmonic ones for the same sort of state without the inhibitor, so they leave out any entropy that crowding takes. Estimated vibrations come from a rule of ours, which turns a gas's rigid motions into soft vibrations and is fitted to calculated ones, so their prefactors are only typical ones. On 919 calculated states, most of them outside that fit, it misses the free energy's thermal part by 12% on average (about 13-fold in a rate at 280 °C), and by far more with bulky ligands, so it's shifted to match a like calculated state where there is one. Every site is taken to cover 0.2 nm², to match the calculated one, to ignore its neighbours and to trap each molecule that strikes it while it's empty. Desorption follows from that by detailed balance. “At once” marks a constant over kT/h, about 10¹³ s⁻¹, where this theory fails and no spread is given. A reaction's rate is how fast an unreacted site is converted for good, if that were its only reaction. A product can fall back until its by-product leaves, or until a further step uses it up, which is assumed to take a second. Only the time that a site spends unreacted is counted, so a rate can exceed that step's. A reaction with no barrier, whose product lies below the bound molecule, is taken straight from the gas, with no wait as that molecule, so its rate is an upper limit. A layer's group that leaves as a molecule counts as lost only once it's in the gas. An H atom that splits off an arriving molecule on a metal is assumed not to return. The rate includes the wait for a molecule, so it can't exceed the collisions, and methods that all reach that limit may still differ on the barrier. Tunnelling, other conformers and a weakly bound molecule's free gliding are left out, so the spread isn't the whole error. These are single steps on an ideal face, and not rates of growth.", "celsius": [250, 400, 550], "pressures_Pa": {"precursor": 10, "inhibitor": 100, "co-reactant": 100}}, "surfaces": {"NiSi(010)": {"is": "bare NiSi(010), in the setting Pnma, whose b is the shortest axis", "note": "This five-layer slab takes a (1×2) distortion of up to 0.5 Å, which is calculated and not a measured one, and an adsorbate can change it.", "work_function_eV": {"r²SCAN+rVV10": 4.78}}, "SiO₂": {"is": "amorphous SiO₂ with 4.1 OH per nm²", "note": "This is one patch of 1.5 nm² of one glass, whose sites differ from each other and from other patches'. It has strained small rings, and hollows about 5 Å deep.", "slab's_band_edges_from_the_vacuum_eV": {"r²SCAN+rVV10": {"highest_filled": -8.15, "lowest_empty": -1.93}, "HSE06-D3(BJ)": {"highest_filled": -9.09, "lowest_empty": -1.75}}}}, "precursor_on_the_clean_surfaces": {"NiSi(010)": {"cell": "1.13 nm², 80 atoms before the gas, 3×3 k-points and 510 eV", "whole_molecule": {"held_by": "1 bond between its Mo and the face's Si, 2 bonds between its Cl and the face's Si and 3 bonds between its Cl and the face's Ni", "shortest_distances_Å": {"its Mo to the face's Si": 2.54, "its Cl to the face's Si": 2.21, "its Cl to the face's Ni": 2.26}, "its_most_stretched_bond": "Mo–Cl, by 19%", "bader_charge_of_the_bound_molecule_e": -1.59, "binding_energy_eV": {"r²SCAN+rVV10": -4.58, "rev-vdW-DF2": -3.83, "optB88-vdW": -3.85, "spread": "0.75 eV (16%)"}, "vibrations": "calculated", "desorption": {"log10_prefactor_per_second_at_400_C": 18.6, "log10_rate_constant_per_second": {"r²SCAN+rVV10": [-24.1, -14.6, -8.5], "rev-vdW-DF2": [-16.9, -9.0, -4.0], "optB88-vdW": [-17.1, -9.1, -4.1], "spread": [7.2, 5.6, 4.5]}}}, "fastest_reaction_by_r²SCAN+rVV10_at_400_C": {"equation": "MoCl₅ → MoCl₄* + Cl*", "doubts": ["Some of these results are doubtful; see the notes after them."], "sort": "scission of its Mo–Cl bond", "bader_charge_of_the_gas's_atoms_at_its_end_e": -1.75, "reaction_energy_eV": {"r²SCAN+rVV10": -4.76, "rev-vdW-DF2": -3.97, "optB88-vdW": -4.06, "spread": "0.79 eV (17%)"}, "vibrations": "calculated", "notes_on_the_results": {"doubts": ["No barrier was found on the path to its product, so its rate is an upper limit."]}}, "log10_rate_of_the_fastest_reaction_per_site_per_second": {"r²SCAN+rVV10": [4.1, 4.1, 4.0], "rev-vdW-DF2": [4.1, 4.1, 4.0], "optB88-vdW": [4.1, 4.1, 4.0], "spread": [0.0, 0.0, 0.0]}}, "SiO₂": {"cell": "1.45 nm², 101 atoms before the gas, 1×1 k-points and 540 eV", "whole_molecule": {"held_by": "1 bond between its Mo and the face's O and 1 hydrogen bond between its Cl and the face's H", "shortest_distances_Å": {"its Mo to the face's O": 2.28, "its Cl to the face's H": 2.11}, "bader_charge_of_the_bound_molecule_e": -0.04, "binding_energy_eV": {"r²SCAN+rVV10": -1.08, "rev-vdW-DF2": -0.9, "optB88-vdW": -1.18, "HSE06-D3(BJ)": -1.15, "spread": "0.28 eV (26%)"}, "vibrations": "calculated", "desorption": {"log10_prefactor_per_second_at_400_C": 17.6, "log10_rate_constant_per_second": {"r²SCAN+rVV10": [8.3, 10.4, 11.7], "rev-vdW-DF2": [10.0, 11.7, 12.8], "optB88-vdW": [7.4, 9.7, 11.1], "HSE06-D3(BJ)": [7.6, 9.9, 11.3], "spread": [2.6, 2.0, 1.7]}}}, "fastest_reaction_by_r²SCAN+rVV10_at_400_C": {"equation": "O–H* + MoCl₅ → O–MoCl₄* + HCl", "doubts": ["Some of these results are doubtful; see the notes after them."], "sort": "exchange of its Cl with the face's O–H", "lengths_at_its_top_Å": {"O–H, parting": 1.83, "H–Cl, forming": 1.31, "Mo–O, forming": 1.96}, "barrier_eV": {"r²SCAN+rVV10": 0.66, "rev-vdW-DF2": 0.6, "optB88-vdW": 0.56, "HSE06-D3(BJ)": 0.64, "spread": "0.10 eV (15%)"}, "top_eV": {"r²SCAN+rVV10": -0.41, "rev-vdW-DF2": -0.31, "optB88-vdW": -0.62, "HSE06-D3(BJ)": -0.51, "spread": "0.31 eV (76%)"}, "reaction_energy_with_the_by_product_in_the_gas_eV": {"r²SCAN+rVV10": -0.2, "rev-vdW-DF2": -0.15, "optB88-vdW": -0.4, "HSE06-D3(BJ)": -0.35, "spread": "0.25 eV (125%)"}, "the_same_with_the_product_settled_to_a_lower_form_which_the_rates_do_not_use_eV": {"r²SCAN+rVV10": -0.67, "rev-vdW-DF2": -0.5, "optB88-vdW": -0.65, "HSE06-D3(BJ)": -0.72, "spread": "0.22 eV (33%)"}, "desorption_barrier_of_the_by_product_eV": {"r²SCAN+rVV10": 0.34, "rev-vdW-DF2": 0.31, "optB88-vdW": 0.4, "HSE06-D3(BJ)": 0.37, "spread": "0.09 eV (26%)"}, "vibrations": "calculated", "log10_prefactor_per_second_at_400_C": 13.3, "notes_on_the_results": {"doubts": ["Another proposed path, which might be lower, came to nothing in DFT."]}}, "log10_rate_of_the_fastest_reaction_per_site_per_second": {"r²SCAN+rVV10": [3.1, 2.3, 1.8], "rev-vdW-DF2": [2.2, 1.6, 1.2], "optB88-vdW": [4.1, 3.7, 3.1], "HSE06-D3(BJ)": [3.8, 3.0, 2.4], "spread": [1.9, 2.1, 1.9]}, "other_reactions": [{"equation": "MoCl₅ → MoCl₄* + Cl*", "no_result": "DFT followed it, but its top, its product or its rate was unsound, so its values are left out. As calculated it wasn't clearly faster than those that are given, though it might be."}]}}, "inhibitor_on_the_clean_surfaces": {"NiSi(010)": {"cell": "1.13 nm², 80 atoms before the gas, 3×3 k-points and 510 eV", "whole_molecule": {"held_by": "1 bond between its N and the face's Si", "shortest_distances_Å": {"its N to the face's Si": 2.02}, "its_most_stretched_bond": "Si–N, by 7%", "bader_charge_of_the_bound_molecule_e": -0.09, "binding_energy_eV": {"r²SCAN+rVV10": -1.54, "rev-vdW-DF2": -1.28, "optB88-vdW": -1.33, "spread": "0.26 eV (17%)"}, "vibrations": "calculated", "desorption": {"log10_prefactor_per_second_at_400_C": 18.9, "log10_rate_constant_per_second": {"r²SCAN+rVV10": [5.2, 8.3, 10.2], "rev-vdW-DF2": [7.7, 10.2, 11.8], "optB88-vdW": [7.2, 9.9, 11.5], "spread": [2.5, 1.9, 1.6]}}}, "fastest_reaction_by_r²SCAN+rVV10_at_400_C": {"equation": "SiMe₃(NMe₂) → C₅H₁₄NSi* + H*, by C–H scission", "doubts": ["Some of these results are doubtful; see the notes after them."], "sort": "scission of one of its C–H bonds", "lengths_at_its_top_Å": {"C–H, parting": 1.59}, "bader_charge_of_the_gas's_atoms_at_its_end_e": -1.46, "barrier_eV": {"r²SCAN+rVV10": 1.02, "rev-vdW-DF2": 1.06, "optB88-vdW": 1.17, "spread": "0.15 eV (15%)"}, "top_eV": {"r²SCAN+rVV10": -0.52, "rev-vdW-DF2": -0.23, "optB88-vdW": -0.16, "spread": "0.36 eV (69%)"}, "reaction_energy_eV": {"r²SCAN+rVV10": -2.61, "rev-vdW-DF2": -2.12, "optB88-vdW": -2.16, "spread": "0.49 eV (19%)"}, "vibrations": "calculated", "log10_prefactor_per_second_at_400_C": 12.4, "notes_on_the_results": {"doubts": ["Its reaction energy is that of a lower form of the product, to which no way was calculated."]}}, "log10_rate_of_the_fastest_reaction_per_site_per_second": {"r²SCAN+rVV10": [3.3, 2.5, 1.8], "rev-vdW-DF2": [0.9, 0.3, 0.0], "optB88-vdW": [0.2, -0.2, -0.4], "spread": [3.1, 2.7, 2.2]}, "other_reactions": [{"equation": "SiMe₃(NMe₂) → SiMe₃* + NMe₂*", "r²SCAN+rVV10": {"top_eV": -0.56, "reaction_energy_eV": -1.54}, "notes_on_the_results": {"doubts": ["At 400 °C its product mostly falls back."]}}]}, "SiO₂": {"cell": "1.45 nm², 101 atoms before the gas, 1×1 k-points and 540 eV", "whole_molecule": {"held_by": "1 hydrogen bond between its N and the face's H", "shortest_distances_Å": {"its N to the face's H": 1.61}, "its_most_stretched_bond": "Si–N, by 3%", "bader_charge_of_the_bound_molecule_e": 0.12, "binding_energy_eV": {"r²SCAN+rVV10": -1.08, "rev-vdW-DF2": -1.06, "optB88-vdW": -1.3, "HSE06-D3(BJ)": -1.18, "ωB97M-V": -1.06, "spread": "0.24 eV (22%)"}, "vibrations": "calculated", "desorption": {"log10_prefactor_per_second_at_400_C": 18.2, "log10_rate_constant_per_second": {"r²SCAN+rVV10": [8.8, 10.9, 12.2], "rev-vdW-DF2": [9.0, 11.1, 12.4], "optB88-vdW": [6.7, 9.3, 10.9], "HSE06-D3(BJ)": [7.9, 10.2, 11.7], "ωB97M-V": [9.1, 11.1, 12.4], "spread": [2.4, 1.8, 1.5]}}}, "fastest_reaction_by_r²SCAN+rVV10_at_400_C": {"equation": "O–H* + SiMe₃(NMe₂) → O–SiMe₃* + HNMe₂", "doubts": ["Some of these results are doubtful; see the notes after them."], "sort": "exchange of its NMe₂ with the face's O–H", "lengths_at_its_top_Å": {"O–H, parting": 2.16, "H–N, forming": 1.02, "Si–O, forming": 1.93}, "barrier_eV": {"r²SCAN+rVV10": 0.45, "rev-vdW-DF2": 0.48, "optB88-vdW": 0.43, "HSE06-D3(BJ)": 0.54, "ωB97M-V": 0.38, "spread": "0.16 eV (36%)"}, "top_eV": {"r²SCAN+rVV10": -0.64, "rev-vdW-DF2": -0.59, "optB88-vdW": -0.87, "HSE06-D3(BJ)": -0.64, "ωB97M-V": -0.68, "spread": "0.28 eV (44%)"}, "reaction_energy_with_the_by_product_in_the_gas_eV": {"r²SCAN+rVV10": -0.99, "rev-vdW-DF2": -0.92, "optB88-vdW": -1.02, "HSE06-D3(BJ)": -1.01, "ωB97M-V": -1.0, "spread": "0.10 eV (10%)"}, "desorption_barrier_of_the_by_product_eV": {"r²SCAN+rVV10": 0.51, "rev-vdW-DF2": 0.47, "optB88-vdW": 0.66, "HSE06-D3(BJ)": 0.54, "ωB97M-V": 0.54, "spread": "0.19 eV (37%)"}, "vibrations": "calculated", "log10_prefactor_per_second_at_400_C": 12.1, "notes_on_the_results": {"doubts": ["An approximate top stands in for its transition state, so its rate is rough.", "Its top is a saddle that a separate search of ours found, and wasn't converged again here."]}}, "log10_rate_of_the_fastest_reaction_per_site_per_second": {"r²SCAN+rVV10": [3.3, 2.4, 1.7], "rev-vdW-DF2": [2.8, 2.0, 1.4], "optB88-vdW": [5.1, 4.1, 3.2], "HSE06-D3(BJ)": [3.3, 2.3, 1.7], "ωB97M-V": [3.7, 2.6, 2.0], "spread": [2.3, 2.1, 1.8]}}}, "inhibitor_layers": {"NiSi(010)": {"form": "a layer of SiC₅H₁₄N from SiMe₃(NMe₂), held by C–Si and N–Si bonds (SiMe₃(NMe₂) → SiC₅H₁₄N* + ½ H₂)", "doubts": ["Some of these results are doubtful; see the notes after them."], "molecules_in_the_cell": 1, "molecules_per_nm2": 0.9, "height_Å": 5.2, "bonds_to_the_face": {"C–Si": {"for_each_molecule": 1.0, "mean_Å": 1.9}, "N–Si": {"for_each_molecule": 1.0, "mean_Å": 2.02}}, "share_of_the_face_hidden_from_above": 0.38, "widest_opening_from_above_Å": 7.2, "energy_of_adding_the_first_eV": {"r²SCAN+rVV10": -1.83, "rev-vdW-DF2": -1.48, "optB88-vdW": -1.51, "spread": "0.35 eV (19%)"}, "loss_by_heat": {"equation": "C₅H₁₄NSi* → CH₂* + C₄H₁₂NSi*", "doubts": ["Only the scission of one of each molecule's Si–C bonds was searched. Its other bonds may part far sooner.", "Some of these results are doubtful; see the notes after them."], "top_eV": {"r²SCAN+rVV10": 2.07, "rev-vdW-DF2": 1.86, "optB88-vdW": 1.87, "spread": "0.21 eV (10%)"}, "reaction_energy_eV": {"r²SCAN+rVV10": 1.13, "rev-vdW-DF2": 0.98, "optB88-vdW": 0.98, "spread": "0.15 eV (13%)"}, "vibrations": "calculated and estimated", "log10_rate_of_crossing_its_top_per_molecule_per_second": {"r²SCAN+rVV10": [-6.3, -1.9, 0.9], "rev-vdW-DF2": [-4.3, -0.4, 2.1], "optB88-vdW": [-4.3, -0.4, 2.1], "spread": [2.0, 1.5, 1.2]}, "notes_on_the_results": {"doubts": ["By r²SCAN+rVV10 at 400 °C its product mostly falls back, so its rate of crossing is an upper limit on its decomposing by this path.", "In C₅H₁₄NSi* → CH₂* + C₄H₁₂NSi* nothing was followed to the gas. Its products lie where the path ended, which may be far above their lowest places. So the molecule may decompose nearly as fast as it crosses that top."]}}, "notes_on_the_results": {"doubts": ["The layer that we call full hides 38% of the face, not counting the face's own groups, and has an opening 7.2 Å wide. Molecules in another form might fill that."]}}, "SiO₂": {"form": "a layer of SiC₃H₉ from SiMe₃(NMe₂), held by Si–O bonds, in place of some of the face's H (SiMe₃(NMe₂) + H* → SiC₃H₉* + C₂H₇N)", "molecules_in_the_cell": 4, "molecules_per_nm2": 2.8, "height_Å": 3.1, "bonds_to_the_face": {"Si–O": {"for_each_molecule": 1.0, "mean_Å": 1.67}}, "share_of_the_face_hidden_from_above": 0.79, "widest_opening_from_above_Å": 3.2, "widest_opening_with_one_missing_Å": 5.1, "face's_protons_left_in_the_cell": {"O–H": 2}, "energy_of_adding_the_first_eV": {"r²SCAN+rVV10": -1.06, "rev-vdW-DF2": -0.97, "optB88-vdW": -1.11, "HSE06-D3(BJ)": -1.12, "ωB97M-V": -1.06, "spread": "0.15 eV (14%)"}, "loss_by_heat": {"equation": "C₃H₉OSi* + H* → C₃H₁₀OSi", "doubts": ["Some of these results are doubtful; see the notes after them."], "top_eV": {"r²SCAN+rVV10": 1.49, "rev-vdW-DF2": 1.39, "optB88-vdW": 1.46, "HSE06-D3(BJ)": 1.59, "ωB97M-V": 1.52, "spread": "0.20 eV (13%)"}, "reaction_energy_with_the_by_product_in_the_gas_eV": {"r²SCAN+rVV10": 2.16, "rev-vdW-DF2": 1.95, "optB88-vdW": 2.21, "HSE06-D3(BJ)": 2.31, "ωB97M-V": 2.17, "spread": "0.36 eV (17%)"}, "vibrations": "calculated and estimated", "log10_rate_per_molecule_per_second": {"r²SCAN+rVV10": [-1.4, 2.0, 4.1], "rev-vdW-DF2": [-0.4, 2.7, 4.7], "optB88-vdW": [-1.5, 2.2, 4.3], "HSE06-D3(BJ)": [-2.5, 1.3, 3.5], "ωB97M-V": [-1.7, 1.8, 3.9], "spread": [2.1, 1.4, 1.2]}, "notes_on_the_results": {"doubts": ["Its top has no imaginary vibration among the atoms that were moved, so it's very flat, or needs more of the face to move.", "A path with a saddle 0.28 eV lower was passed over, for its poorer product or its other stages.", "The step C₃H₉OSi* + H* → C₃H₁₀OSi uses up a cell's 2 remaining acidic H, so by itself it can take at most 2 of its 4 molecules, and only thins the layer.", "The layer is crowded, in that its weakest molecule gains 0.4 eV less than a lone one in r²SCAN+rVV10. Any one molecule's loss can relieve that, so a fast loss may only thin the layer."]}}, "loss_by_H₂": {"equation": "C₃H₉Si* + H₂ → C₃H₁₀Si + H*", "doubts": ["Some of these results are doubtful; see the notes after them."], "top_eV": {"r²SCAN+rVV10": 2.46, "rev-vdW-DF2": 2.38, "optB88-vdW": 2.44, "HSE06-D3(BJ)": 2.45, "ωB97M-V": 2.59, "spread": "0.21 eV (9%)"}, "reaction_energy_with_the_by_product_in_the_gas_eV": {"rev-vdW-DF2": 1.13, "optB88-vdW": 1.4, "HSE06-D3(BJ)": 1.21, "ωB97M-V": 1.29}, "vibrations": "calculated", "log10_rate_per_molecule_per_second": {"rev-vdW-DF2": [-19.4, -14.2, -10.9], "optB88-vdW": [-20.0, -14.7, -11.3], "HSE06-D3(BJ)": [-14.7, -11.3], "ωB97M-V": [-21.4, -15.8, -12.2]}, "notes_on_the_results": {"doubts": ["The layer is crowded, in that its weakest molecule gains 0.4 eV less than a lone one in r²SCAN+rVV10. Any one molecule's loss can relieve that, so a fast loss may only thin the layer."]}}}}, "precursor_on_a_full_layer": {"NiSi(010)": {"note": "These take the layer as given, though r²SCAN+rVV10 doesn't show it to stay at 550 °C.", "cell": "1.13 nm², with 101 atoms in the slab and its layer, 2×2 k-points and a cutoff of 510 eV", "doubts": ["Some of these results are doubtful; see the notes after them."], "not_searched": ["No further reaction was searched, since in the learned potential the precursor reacts freely with the face itself."], "whole_molecule": {"held_by": "bonding of its Mo to the face's Si, bonding of its Cl to the face's Si and bonding of its Cl to the face's Ni", "shortest_distances_Å": {"its Cl to the face's Ni": 2.33, "its Cl to the face's Si": 2.27, "its Mo to the face's Si": 2.43}, "height_of_its_Mo_above_the_undisturbed_layer's_highest_heavy_atom_Å": -2.3, "bader_charge_of_the_bound_molecule_e": -1.6, "binding_energy_eV": {"r²SCAN+rVV10": -4.07, "rev-vdW-DF2": -3.36, "optB88-vdW": -3.49, "spread": "0.71 eV (17%)"}, "vibrations": "estimated", "desorption": {"log10_prefactor_per_second_at_400_C": 17.5, "log10_rate_constant_per_second": {"r²SCAN+rVV10": [-20.3, -11.8, -6.5], "rev-vdW-DF2": [-13.4, -6.5, -2.2], "optB88-vdW": [-14.7, -7.5, -3.0], "spread": [6.9, 5.3, 4.3]}}}, "fastest_reaction_by_r²SCAN+rVV10_at_400_C": {"equation": "MoCl₅ → MoCl₄* + Cl*", "doubts": ["Some of these results are doubtful; see the notes after them."], "sort": "scission of its Mo–Cl bond", "lengths_at_its_top_Å": {"Mo–Cl, parting": 2.83}, "barrier_eV": {"r²SCAN+rVV10": 0.5, "rev-vdW-DF2": 0.2, "optB88-vdW": 0.23, "spread": "0.30 eV (60%)"}, "top_eV": {"r²SCAN+rVV10": -3.56, "rev-vdW-DF2": -3.15, "optB88-vdW": -3.26, "spread": "0.41 eV (12%)"}, "reaction_energy_eV": {"r²SCAN+rVV10": -3.98, "rev-vdW-DF2": -3.41, "optB88-vdW": -3.54, "spread": "0.57 eV (14%)"}, "vibrations": "from the clean face and estimated", "log10_prefactor_per_second_at_400_C": 13.2, "notes_on_the_results": {"doubts": ["By r²SCAN+rVV10 at 400 °C its product mostly falls back, so its rate rests on the assumed further step, and would be higher if that is quicker.", "Its saddle wasn't followed down to the reactants and the products.", "Other bonds changed too, or an inhibitor was pushed up, and the energies include that."]}}, "log10_rate_of_the_fastest_reaction_per_site_per_second": {"r²SCAN+rVV10": [-0.8, -0.6, -0.5], "rev-vdW-DF2": [0.5, 0.4, 0.3], "optB88-vdW": [0.5, 0.4, 0.3], "spread": [1.3, 1.0, 0.8]}, "notes_on_the_results": {"doubts": ["Other bonds changed too, or an inhibitor was pushed up, and the energies include that."]}}, "SiO₂": {"note": "These take the layer as given, though r²SCAN+rVV10 doesn't show it to stay at 400 or 550 °C.", "cell": "1.45 nm², with 149 atoms in the slab and its layer, 1×1 k-points and a cutoff of 540 eV", "not_searched": ["The clean face's reaction MoCl₅ → MoCl₄* + Cl* wasn't searched here."], "whole_molecule": {"held_by": "no bond or hydrogen bond, going by distances", "shortest_distances_Å": {"its Cl to an inhibitor's H": 2.87}, "height_of_its_Mo_above_the_undisturbed_layer's_highest_heavy_atom_Å": 1.3, "bader_charge_of_the_bound_molecule_e": -0.01, "binding_energy_eV": {"r²SCAN+rVV10": -0.56, "rev-vdW-DF2": -0.51, "optB88-vdW": -0.76, "HSE06-D3(BJ)": -0.73, "spread": "0.25 eV (45%)"}, "vibrations": "estimated", "desorption": {"log10_rate_constant_per_second": {"r²SCAN+rVV10": [12.5, "at once", "at once"], "rev-vdW-DF2": [13.0, "at once", "at once"], "optB88-vdW": [10.6, 12.0, 12.8], "HSE06-D3(BJ)": [10.9, 12.2, 12.9], "spread": [2.4, null, null]}}}, "fastest_reaction_by_r²SCAN+rVV10_at_400_C": {"equation": "O–[C₃H₉Si]* + MoCl₅ → O–MoCl₄* + [C₃H₉Si]Cl, where the inhibitor's group is in square brackets", "sort": "an attack across the Si–O bond that anchors the inhibitor", "lengths_at_its_top_Å": {"Si–O, parting": 2.84, "Si–Cl, forming": 3.61, "Mo–O, forming": 1.97}, "barrier_eV": {"r²SCAN+rVV10": 1.67, "rev-vdW-DF2": 1.73, "optB88-vdW": 1.61, "HSE06-D3(BJ)": 1.74, "spread": "0.13 eV (8%)"}, "top_eV": {"r²SCAN+rVV10": 1.11, "rev-vdW-DF2": 1.22, "optB88-vdW": 0.86, "HSE06-D3(BJ)": 1.01, "spread": "0.36 eV (32%)"}, "reaction_energy_with_the_by_product_in_the_gas_eV": {"r²SCAN+rVV10": 0.11, "rev-vdW-DF2": 0.23, "optB88-vdW": 0.24, "HSE06-D3(BJ)": 0.0, "spread": "0.24 eV (218%)"}, "desorption_barrier_of_the_by_product_eV": {"r²SCAN+rVV10": 0.28, "rev-vdW-DF2": 0.19, "optB88-vdW": 0.57, "HSE06-D3(BJ)": 0.31, "spread": "0.38 eV (136%)"}, "vibrations": "estimated", "log10_prefactor_per_second_at_400_C": 12.2}, "log10_rate_of_the_fastest_reaction_per_site_per_second": {"r²SCAN+rVV10": [-12.0, -9.5, -7.8], "rev-vdW-DF2": [-13.1, -10.3, -8.5], "optB88-vdW": [-9.6, -7.6, -6.3], "HSE06-D3(BJ)": [-11.1, -8.7, -7.2], "spread": [3.5, 2.7, 2.2]}, "other_reactions": [{"equation": "O–H* + MoCl₅ → O–MoCl₄* + HCl", "doubts": ["Some of these results are doubtful; see the notes after them."], "r²SCAN+rVV10": {"top_eV": 1.68, "reaction_energy_with_the_by_product_in_the_gas_eV": 0.57}, "notes_on_the_results": {"doubts": ["Its saddle wasn't followed down to the reactants and the products."]}}]}}, "precursor_on_a_layer_with_one_molecule_missing": {"NiSi(010)": "The cell holds one molecule, so this is the clean surface.", "SiO₂": {"note": "These take the layer as given, though r²SCAN+rVV10 doesn't show it to stay at 400 or 550 °C.", "cell": "1.45 nm², with 137 atoms in the slab and its layer, 1×1 k-points and a cutoff of 540 eV", "not_searched": ["The clean face's reaction MoCl₅ → MoCl₄* + Cl* wasn't searched here."], "whole_molecule": {"held_by": "no bond or hydrogen bond, going by distances", "shortest_distances_Å": {"its Cl to the face's Si": 3.53}, "height_of_its_Mo_above_the_undisturbed_layer's_highest_heavy_atom_Å": 0.4, "bader_charge_of_the_bound_molecule_e": 0.0, "binding_energy_eV": {"r²SCAN+rVV10": -0.66, "rev-vdW-DF2": -0.58, "optB88-vdW": -0.86, "HSE06-D3(BJ)": -0.81, "spread": "0.28 eV (42%)"}, "vibrations": "estimated", "desorption": {"log10_prefactor_per_second_at_400_C": 16.5, "log10_rate_constant_per_second": {"r²SCAN+rVV10": [11.6, 12.7, "at once"], "rev-vdW-DF2": [12.4, "at once", "at once"], "optB88-vdW": [9.6, 11.2, 12.2], "HSE06-D3(BJ)": [10.1, 11.6, 12.5], "spread": [2.8, null, null]}}}, "fastest_reaction_by_r²SCAN+rVV10_at_400_C": {"equation": "O–H* + MoCl₅ → O–MoCl₄* + HCl", "sort": "exchange of its Cl with the face's O–H", "lengths_at_its_top_Å": {"O–H, parting": 1.31, "H–Cl, forming": 1.47, "Mo–O, forming": 1.99}, "barrier_eV": {"r²SCAN+rVV10": 0.84, "rev-vdW-DF2": 0.98, "optB88-vdW": 0.98, "HSE06-D3(BJ)": 1.0, "spread": "0.16 eV (19%)"}, "top_eV": {"r²SCAN+rVV10": 0.18, "rev-vdW-DF2": 0.41, "optB88-vdW": 0.12, "HSE06-D3(BJ)": 0.19, "spread": "0.29 eV (161%)"}, "reaction_energy_with_the_by_product_in_the_gas_eV": {"r²SCAN+rVV10": 0.12, "rev-vdW-DF2": 0.32, "optB88-vdW": 0.11, "HSE06-D3(BJ)": 0.03, "spread": "0.29 eV (242%)"}, "vibrations": "calculated and from the clean face and estimated", "log10_prefactor_per_second_at_400_C": 12.1, "notes_on_the_results": {"doubts": ["In DFT its products didn't keep the equation's bonds while they lay together on the surface, so only their energy apart is given."]}}, "log10_rate_of_the_fastest_reaction_per_site_per_second": {"r²SCAN+rVV10": [-2.1, -1.8, -1.5], "rev-vdW-DF2": [-4.3, -3.5, -3.0], "optB88-vdW": [-1.5, -1.3, -1.2], "HSE06-D3(BJ)": [-2.2, -1.9, -1.6], "spread": [2.8, 2.2, 1.8]}, "other_reactions": [{"equation": "O–[C₃H₉Si]* + MoCl₅ → O–MoCl₄* + [C₃H₉Si]Cl, where the inhibitor's group is in square brackets", "doubts": ["Some of these results are doubtful; see the notes after them."], "r²SCAN+rVV10": {"top_eV": 1.19, "reaction_energy_with_the_by_product_in_the_gas_eV": -0.05}, "notes_on_the_results": {"doubts": ["Its saddle wasn't followed down to the reactants and the products."]}}]}}, "comparison": {"about": "These are calculated steps on ideal slabs, and no forecast of whether or where a film grows, even where the methods agree. A rule that we built on such steps called 22 of 50 published cases of selective deposition rightly (44%), where always saying “no selectivity” gets 25. What follows comes from the same states as the rates above. The precursor's uptake is how often an empty site gains it for at least a second. Where the bound molecule stays that long, every collision is assumed to count, less any that a calculated saddle before that state turns back. Otherwise it's the collisions times the chance of its likeliest reaction that leaves its central atom there. It has a range where a product can fall back or carry that atom off, or where the whole molecule, if it ignored its neighbours, would fill most sites but leaves within a second, as the further step that uses that state up takes a second or no time. Where r²SCAN+rVV10 has a by-product leave within that second, its calculated exit is the further step, and gives no range. By our own criterion the inhibitor stays where a lone molecule takes the layer's form within 100 s at 100 Pa, and then can't return to the gas within a second. A form that loses an H to a metal, or an acidic one to a bare metallic nitride's N or a metal's adsorbed O (whose hop to the metal is assumed), stays instead unless it's over 0.2 eV uphill in free energy, with that H adsorbed or gone as H₂ at 0.1 Pa, and always where we lack the H's energy. The layer is then taken to be complete, unless heat removes one of its molecules, or takes one over the top of a scission on a metal (other than a β hydrogen's), within a second, which may only thin it, and the precursor then has no rate. Nor has it where a form that wouldn't last crosses such a top, or loses one of two fragments other than H, sooner than it returns to the gas. Otherwise, where no form stays the surface is taken to be clean, though a few molecules may still break there, and where only another form does, whose layer wasn't calculated, the precursor has no rate. A layer is full by our own cut-off on what a further molecule gains, and a missing molecule's site is as it was before the inhibitor came. Further bonds, cross-links and reactions of a molecule's leftover ligands are left out, and only a few sorts of loss were searched. A form that has given off a by-product is assumed not to return, though on a hydroxylated oxide it might, by taking a neighbouring OH's proton.", "the_inhibitor's_fate": {"NiSi(010)": {"note": "These leave out a possible way of decomposing, which wasn't searched.", "r²SCAN+rVV10": ["stays", "stays", "thins or decomposes"], "rev-vdW-DF2": ["stays", "stays", "thins or decomposes"], "optB88-vdW": ["stays", "stays", "thins or decomposes"]}, "SiO₂": {"r²SCAN+rVV10": ["stays", "is thinned by heat", "is thinned by heat"], "rev-vdW-DF2": ["stays", "is thinned by heat", "is thinned by heat"], "optB88-vdW": ["stays", "is thinned by heat", "is thinned by heat"], "HSE06-D3(BJ)": ["stays", "is thinned by heat", "is thinned by heat"], "ωB97M-V": ["stays", "is thinned by heat", "is thinned by heat"]}}, "log10_of_the_precursor's_uptake_on_NiSi(010)_over_that_on_SiO₂": {"without the inhibitor": {"r²SCAN+rVV10": [1.0, 1.8, 2.2], "rev-vdW-DF2": [2.0, 2.5, 2.8], "optB88-vdW": [0.0, 0.4, 1.0], "spread": [2.0, 2.1, 1.8]}}, "at_400_C": {"the inhibitor": "By r²SCAN+rVV10, on NiSi(010) the inhibitor stays, and on SiO₂ it is thinned by heat. On NiSi(010) heat breaks up a molecule of the layer in very roughly 10^2 s (C₅H₁₄NSi* → CH₂* + C₄H₁₂NSi*, +1.1 eV), though its fragments may rejoin. What that leaves can differ from the calculated gap. On NiSi(010) the layer that we call full hides only 38% of the face, not counting any groups of the face's own. On NiSi(010) the layer may decompose far sooner than calculated, by a scission that wasn't searched. On NiSi(010) no rate is given for the layer's loss by H₂. On SiO₂ the inhibitor's own barrier is rough, as its top is no saddle. On SiO₂ heat removes a better-held molecule of the layer in very roughly 10^-2 s (C₃H₉OSi* + H* → C₃H₁₀OSi, +2.2 eV), but that uses up the acidic H, and so only thins it. What that leaves can differ from the calculated gap.", "without the inhibitor": "By r²SCAN+rVV10, on NiSi(010) the precursor binds by 4.6 eV and stays, and is assumed to be taken up at every collision, which is an upper limit, as any barrier on its way in is left out. On SiO₂ the precursor is taken up by reacting (O–H* + MoCl₅ → O–MoCl₄* + HCl), at about 10^2 s⁻¹. On SiO₂ that reaction may have an easier way than the one that is given, so the rate may be too low. Its calculated uptake is at least tenfold faster on NiSi(010) by r²SCAN+rVV10 and rev-vdW-DF2, but within tenfold on the two by optB88-vdW. It's over 1 s⁻¹ on both by all 3 methods."}}}